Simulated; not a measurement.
{"formula": "CrTa2O5N", "space_group": "P2_1", "property": "effective masses", "method": {"name": "r²SCAN+U without spin–orbit coupling or phonons, as the bare bands' conductivity masses, averaged over each edge's carriers at 300 K", "program": "The DFT code and BoltzTraP2 26.3.1"}, "notes": ["A carrier's mass is the harmonic mean over directions.", "The distance to the next band is the least at one k-point, among the states within 0.1 eV of the edge.", "The moments are held in their order, which a real crystal may have lost at 300 K. Another order, even of nearly the same energy, can halve or double a heavy mass.", "These masses can depend strongly on the U, and with the same U two codes differed by a quarter in one of our tests. Real carriers in such a crystal may hop as small polarons, which are left out.", "Coordinates of k are in the reciprocal axes of the conventional cell.", "The remaining notes are on the crystal's structure and ground state.", "In our tests on oxides, the gap in r²SCAN with a U missed measured ones by 0.5 eV on average, and was about as often too wide as too narrow.", "r²SCAN+U can choose the wrong magnetic order, or give one to a crystal that really has none."], "caution": "Some of these results are doubtful; see the notes after them.", "values": {"electron_mass_mₑ": 0.87, "electron_masses_by_direction_mₑ": {"along b": 0.78, "along a": 0.78, "along c": 1.1}, "electron_density_of_states_mass_mₑ": 1.9, "effective_density_of_conduction_states_at_300_K_per_cm3": 6.4e+19, "conduction_bottom_at": "zone-boundary point k = (0.5, 0.5, 0)", "distance_to_the_next_conduction_band_of_its_spin_eV": 0.48, "hole_mass_mₑ": 4.2, "hole_masses_by_direction_mₑ": {"along b": 1.6, "at 9° from [101]": 19, "at 27° from [10−1]": 24}, "hole_density_of_states_mass_mₑ": 7.5, "effective_density_of_valence_states_at_300_K_per_cm3": 5.2e+20, "valence_top_at": "near k = (0.15, 0, −0.34)", "distance_to_the_next_valence_band_of_its_spin_eV": 0.56}, "structure": {"cell": {"a": 4.703, "b": 4.696, "c": 9.168, "beta": 90.42}, "sites": [["Cr", "2a", 0.2473, 0, 0.2527], ["Ta", "2a", 0.2314, 0.0051, 0.9335], ["Ta", "2a", 0.2538, 0.9905, 0.5895], ["O", "2a", 0.0518, 0.1955, 0.4204], ["O", "2a", 0.0604, 0.1969, 0.7462], ["O", "2a", 0.4467, 0.8004, 0.422], ["O", "2a", 0.4472, 0.8071, 0.0867], ["O", "2a", 0.4533, 0.8026, 0.7431], ["N", "2a", 0.0523, 0.2012, 0.0888]], "relaxed_in": "r²SCAN+U (U = 1 eV on Cr)", "starting_structure": "a calculated one from the Alexandria database"}, "ground_state": {"method": "r²SCAN+U", "program": "dft", "energy_above_hull_meV_per_atom": 47, "magnetic_order": "antiferromagnetic"}, "notes_on_the_results": {"notes": ["The remaining notes are on the crystal's structure and ground state.", "Another structure of this formula, one from the Materials Project in space group Pmn2_1, lies 6 meV per atom below the crystal."], "on_the_method": {"known_error": "We have no test on magnets or on bands as narrow as its holes', whose masses depend strongly on the functional and the U, and whose real carriers often hop as small polarons."}}, "run_times": {"this_property": ["r²SCAN+U single point with band energies, 6 runs (18 atoms, 180 k-points, spin-polarised): from 46 s (bands at 1 k-point) to 1.9 min (bands at 320 k-points) on 16 vCPUs (Intel Xeon), summing to 8.2 min.", "BoltzTraP2, band interpolation and Boltzmann transport (18 atoms, 4 bands, 657 irreducible k-points): 15 s on 4 vCPUs (AMD EPYC).", "Together these used 2.2 vCPU-hours."]}}